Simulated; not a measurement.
{"property": "XPS core-level shifts at a defect", "host": "β-Si₃N₄", "formula": "Si3N4", "space_group": "P6_3/m", "defect": "Hf on a site of Si next to P on a site of Si", "symbol": "Hf_Si–P_Si(-3)", "charge": -3, "series": ["Core-level shifts of Hf in β-Si₃N₄", "Core-level shifts of P in β-Si₃N₄", "Core-level shifts of the host's atoms around a guest on a site of Si next to P on a site of Si in β-Si₃N₄"], "method": "Every value is calculated by DFT, and not measured, in the plane-wave PAW program VASP 6.6.1. The cell has 168 sites, on a lattice from r²SCAN in our DFT code, with one mean-value k-point, a cutoff of 410 eV and the PAW files Hf_sv_GW, N, P_GW and Si_GW. The start is the lowest state of this charge in an earlier search of many sites, shapes and spins, in r²SCAN and HSE06. Its relaxation is in the meta-GGA r²SCAN, as a closed shell. That state's bonds, charges and core levels are used to choose at most three atoms, within 5.5 Å of the defect. On that structure, r²SCAN, the screened hybrid HSE06 and the GGA PBEsol give each one's binding energy as the difference of two total energies (ΔSCF), without and with a whole core hole. Its electron leaves the cell, the valence electrons relax, and the atoms and the other core electrons are held. The hole has no spin, and there is no spin–orbit coupling. Such an energy holds a constant of the PAW file, so only its shift is given, from a reference in the same supercell. Our own code aligns each cell with the perfect one by its far atoms' core levels, and takes out the potential of a charged defect's images, as Kumagai and Oba's point charges (Phys. Rev. B 89, 195205) in the crystal's calculated static permittivity. Bader charges are from critic2, with the smooth valence density summed in the whole density's basins, so they can differ from all-electron ones. The warm-ups start from neutral atoms' density, which in a charged cell draws a harmless warning from VASP's mixer (BRMIX).", "definitions": "A positive shift is to a higher binding energy. It's that between two peaks of one sample, with one Fermi level, in the limit of few defects. A defect that moves the Fermi level also moves all the peaks together, which isn't counted. A charged defect's own potential is counted, with no screening by free carriers or by a nearby defect of the other sign. The initial-state part is from the Kohn–Sham core level in the ground state, and the screening part is the rest, which is negative where the electrons screen the hole better than at the reference. The final state is the one that an SCF with a closed shell reached, and there are no satellites, widths or intensities. Few atoms lie beside a dilute defect, so a shift doesn't show that its peak could be seen. A small v is a vacancy.", "lab_check": "This method missed its lab check, whose mark was a mean miss of 25%. On 36 shifts of a host's atom with one or two known bonds changed, r²SCAN's mean miss was 0.63 eV, or 56% of the measured shifts' mean size (59% in HSE06 and 52% in PBEsol). Of the 34 that were measured at 0.3 eV or more, it gave 33 the right sign and 1 almost no shift, but it gave the smaller shift of Si–H in silicon the wrong sign. All are lines of O, C, Si, Ge or As, so no metal's line was checked, and none was measured at a lone defect in a bulk crystal. They are of the same bond at a surface, at an interface or in a film, where its strain, screening and charge differ. Our shift was too large in 13 of the 14 where our defect was charged (mostly O–H), and too small in 15 of the 22 where it was neutral. On 6 shifts between two forms of a guest, mostly in heavily doped or implanted samples, r²SCAN's mean miss was 2.55 eV (89%), with every sign right. Most of that miss is from two shifts in SiO₂ between forms of opposite charge, which it made about 2.5 times too large.", "known_error": "In our tests in r²SCAN, a cell about twice as large moved 35 shifts at 16 charged defects by a mean 0.02 eV (1.5% of their mean size) and at most 0.08, and 12 shifts at 6 neutral ones by a mean 0.04 eV (6%) and at most 0.15, at a deep defect in silicon. A cutoff of 600 eV with harder PAW files for the light elements moved 20 shifts by a mean 0.01 eV (0.7%). Like atoms' core levels in the perfect cells differ by up to 0.04 eV, and mostly by under 0.01, so a shift of under 0.1 eV means little. Searching 61 defects again, with three times the random moves, found a lower state at 7 of their 183 stable charges (4%).", "notes": ["In our tests on a few gas molecules, this PAW file for Hf, with its frozen core, made Hf 4f shifts from the HfO₂ molecule's line about 0.3 eV (19%) larger than all-electron ΔSCF's in PySCF.", "In our tests on a few gas molecules, the frozen core of this PAW file for P made P 2p shifts about 8% larger than all-electron ΔSCF's in PySCF."], "lines": [{"line": "Hf 4f", "atom": "Hf1", "which": "the defect's own Hf", "neighbours_in_r²SCAN": "6 N at 1.94 to 2.85 Å", "Bader_charge_in_r²SCAN_e": 2.33, "against": "the line of Hf_Si(0) in the same crystal", "shift_eV": {"r²SCAN": -1.79, "HSE06": -1.79, "PBEsol": -1.77}, "agreement_between_methods": "The three methods agree on the sign. They span 0.02 eV, or 1% of their mean size.", "parts_in_r²SCAN_eV": {"initial_state": -1.59, "screening": -0.2}, "alignment_and_images_included_in_r²SCAN_eV": -1.25, "reference_sites_in_r²SCAN": [{"neighbours": "5 N at 1.98 to 2.85 Å", "Bader_charge_e": 2.3}]}, {"line": "P 2p", "atom": "P2", "which": "the defect's own P", "neighbours_in_r²SCAN": "2 N at 1.83 to 1.84 Å", "Bader_charge_in_r²SCAN_e": 0.65, "against": "the line of P_Si(+1) in the same crystal", "shift_eV": {"r²SCAN": -6.22, "HSE06": -6.23, "PBEsol": -5.81}, "agreement_between_methods": "The three methods agree on the sign. They span 0.42 eV, or 7% of their mean size.", "parts_in_r²SCAN_eV": {"initial_state": -5.81, "screening": -0.41}, "alignment_and_images_included_in_r²SCAN_eV": -1.58, "reference_sites_in_r²SCAN": [{"neighbours": "4 N at 1.65 to 1.66 Å", "Bader_charge_e": 3.45}]}, {"line": "N 1s", "atom": "N6", "which": "the N whose bonds the defect changes most, or one of several such, which is on or near a site of its own, 1.8 Å from the nearest part of the defect", "neighbours_in_r²SCAN": "2 Si at 1.72 to 1.77 Å, 1 P at 1.83 Å and 1 Hf at 2.37 Å", "Bader_charge_in_r²SCAN_e": -2.21, "against": "the line of N on the same kind of site in the perfect crystal", "shift_eV": {"r²SCAN": -1.03, "HSE06": -1.01, "PBEsol": -1.02}, "shift_from_the_mean_line_of_all_its_sites_eV": {"r²SCAN": -0.93, "HSE06": -0.91, "PBEsol": -0.92}, "agreement_between_methods": "The three methods agree on the sign. They span 0.02 eV, or 2% of their mean size.", "parts_in_r²SCAN_eV": {"initial_state": -0.61, "screening": -0.42}, "alignment_and_images_included_in_r²SCAN_eV": -1.15, "reference_sites_in_r²SCAN": [{"is_this_atom's": true, "share": 0.75, "neighbours": "3 Si at 1.73 to 1.74 Å", "Bader_charge_e": -2.31, "shift_from_the_mean_eV": 0.1}, {"share": 0.25, "neighbours": "3 Si at 1.73 Å", "Bader_charge_e": -2.31, "shift_from_the_mean_eV": -0.3}]}], "structure_in_r²SCAN": {"shape": "One Hf lies between the sites, with 6 N at 1.94 to 2.85 Å. One P lies between the sites, with 2 N at 1.83 to 1.84 Å. A 4-fold site of Si is empty, 1.39 Å from the Hf and 3.57 Å from the P. A 4-fold site of Si is empty, 1.62 Å from the Hf and 1.76 Å from the P. The two empty sites are 2.91 Å apart. Those two atoms are 2.69 Å apart. Of the host's other atoms, these have drawn together: N–Si from 3.11 to 1.83 Å.", "largest_force_eV_per_Å": 0.03, "triplet_above_the_closed_shell_at_this_structure_and_k_point_eV": 2.41, "nearest_and_most_shifted_atoms": {"columns": "atom, x, y and z (Å from the defect's middle), Bader charge (e), and initial-state shift (eV; Hf 4f, N 1s, P 2p and Si 2p) from its own site in the perfect crystal, or for one of the defect's own atoms from its reference", "rows": ["Hf1 0.476 -0.467 0.505 +2.33 -1.59", "P2 -1.229 0.617 -1.274 +0.65 -5.81", "N3 0.111 0.928 -2.503 -2.17 -1.14", "N4 0.375 0.926 3.345 -2.23 -3.53", "N5 1.828 -1.176 -0.996 -2.16 -2.16", "N6 -1.145 -1.203 -1.056 -2.21 -0.61", "N7 -1.157 -1.174 1.730 -2.20 -2.24", "N8 1.900 -1.216 1.838 -2.15 -2.28", "N9 1.185 1.340 0.420 -2.03 -3.45", "N10 -0.613 3.165 -1.064 -2.30 -1.11", "Si11 -1.901 -1.649 -2.536 +3.08 -1.07", "Si12 0.190 2.650 -2.516 +3.08 -1.17", "Si13 -2.016 -1.708 0.395 +3.07 -1.61", "Si14 0.374 -0.035 4.657 +3.08 -2.07", "Si15 0.311 -0.062 -3.895 +3.07 -1.00", "N16 0.725 -3.308 0.392 -2.31 -0.80", "Si17 0.316 2.762 0.394 +3.06 -2.09", "N18 1.830 3.562 0.373 -2.30 -2.22"]}, "references": {"Hf_Si(0)": "One Hf lies on a 4-fold site of Si, with 5 N at 1.98 to 2.85 Å.", "P_Si(+1)": "One P lies on a 4-fold site of Si, with 4 N at 1.65 to 1.66 Å."}, "primitive_cell_Å": ["0.0000 0.0000 -2.9061", "3.8027 -6.5865 0.0000", "-7.6055 0.0000 0.0000"], "supercell_matrix": [[0, 2, 1], [0, 1, -1], [-4, -1, 0]], "nearest_image_Å": 13.2}, "run_times": ["r²SCAN relaxation in VASP, with core levels and a triplet's single point, 3 runs (168 atoms): 580 to 785 s each on 16 vCPUs (AMD EPYC).", "r²SCAN relaxation of the perfect cell in VASP, with core levels and Bader charges (168 atoms): 447 s on 16 vCPUs (AMD EPYC).", "r²SCAN single point in VASP, and its Bader charges in critic2, 4 runs (168 atoms): 211 to 265 s each on 16 vCPUs (AMD EPYC).", "r²SCAN single points without a core hole and with each, in VASP, from a semilocal warm-up, 4 runs (168 atoms): 357 to 1,144 s each on 16 vCPUs (AMD EPYC, Intel Xeon).", "HSE06 single point without a core hole, in VASP, from a semilocal warm-up, 4 runs (168 atoms): 534 to 1,294 s each on 16 vCPUs (AMD EPYC, Intel Xeon).", "HSE06 single point with a core hole, in VASP, from a semilocal warm-up, 7 runs (168 atoms): 758 to 4,836 s each on 16 vCPUs (AMD EPYC, Intel Xeon).", "PBEsol single points without a core hole and with each, in VASP, from a semilocal warm-up, 4 runs (168 atoms): 196 to 743 s each on 16 vCPUs (AMD EPYC, Intel Xeon).", "PBEsol single point without a core hole, in VASP, from a semilocal warm-up (168 atoms): 168 s on 16 vCPUs (AMD EPYC)."]}